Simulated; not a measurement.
{"formula": "MnCr2F8", "space_group": "I-42m", "property": "phonon spectrum", "method": {"name": "harmonic phonons by finite displacements in r²SCAN+U", "program": "The DFT code for the forces and phonopy 4.13 for the dynamical matrices, with our own scripts for the force constants, their interpolation and the sums", "known_error": "In our tests of r²SCAN on magnetic insulators, mostly with a U, the highest optical frequency at Γ, without any longitudinal shift, was typically 1% from the measured one and at worst 35% (17 crystals), and the entropy, which lacks the spins' part, up to 22% too low (4). Those tests had phonopy's usual interpolation, and not this one, which hasn't been tested against measurement. It's least sure for the softest sound waves, which it can make too stiff or too soft, and so for the displacements, above all in layers, chains or molecules."}, "notes": ["The force constants are from frozen waves at 4 distinct wavevectors, on a superlattice that is at least 9 Å across.", "The LO–TO splitting is from Born charges and ε∞ found by perturbation theory with PBEsol+U, on the crystal as relaxed in PBEsol+U, with a U of 2.8 eV on Cr and 3.9 eV on Mn, so the longitudinal modes and the highest frequency are less sure than the rest.", "The optical frequencies at Γ are without the shift of the longitudinal modes.", "On a superlattice under 10 Å across the displacements may be off by 5% or more, since it has few of the long waves on which they rest.", "The sums over the modes are given whether or not the crystal survives to each temperature, and leave out anharmonicity, thermal expansion and the spins' part.", "An instability between the calculated wavevectors could be missed, as could a weak one to a uniform strain.", "The Debye temperature is that of a Debye spectrum with the same mean frequency, and can lie far from the usual one, which rests on the sound waves.", "Wavevectors q are in the reciprocal axes of the conventional cell.", "The remaining notes are on the crystal's structure and ground state.", "In our tests on five chlorides and bromides, the gap in r²SCAN with a U was up to 1.5 eV too narrow. We have tested no fluoride, whose gap may be several eV too narrow.", "r²SCAN+U can choose the wrong magnetic order, or give one to a crystal that really has none."], "caution": "The crystal's structure or ground state is in some doubt; see the notes after the results.", "values": {"has_imaginary_modes": false, "highest_frequency_cm-1": 652, "optical_frequencies_at_gamma_cm-1": [111, 131, 139, 161, 161, 194, 194, 221, 226, 226, 262, 277, 284, 284, 297, 311, 311, 318, 374, 374, 383, 399, 480, 480, 482, 518, 531, 531, 587, 588], "highest_longitudinal_frequency_at_gamma_cm-1": 652, "frequencies_at_zone_boundary_cm-1": {"q = (0, 0, 1)": [38, 60, 60, 121, 121, 125, 167, 197, 197, 200, 207, 246, 247, 247, 275, 278, 278, 300, 300, 307, 333, 365, 380, 380, 390, 480, 480, 482, 537, 537, 587, 597, 638], "q = (1/2, 0, 1/2)": [94, 96, 110, 119, 138, 161, 168, 172, 185, 201, 216, 219, 237, 251, 260, 275, 278, 282, 310, 319, 334, 337, 354, 411, 424, 485, 488, 501, 509, 530, 564, 606, 634], "q = (1/2, 1/2, 0)": [110, 114, 117, 152, 156, 161, 166, 179, 182, 188, 192, 214, 222, 226, 227, 239, 260, 297, 312, 334, 340, 395, 396, 400, 401, 482, 483, 515, 528, 538, 549, 573, 597]}, "dispersion_cm-1": {"(ζ, 0, 0)": {"ζ = 0": [0, 0, 0, 111, 131, 139, 161, 172, 194, 198, 221, 226, 243, 262, 277, 284, 286, 297, 311, 313, 318, 374, 376, 383, 399, 480, 482, 506, 518, 531, 587, 588, 652], "ζ = 1/2*": [93, 103, 104, 125, 141, 145, 169, 170, 198, 204, 215, 217, 229, 250, 266, 275, 280, 284, 306, 317, 335, 336, 352, 418, 419, 483, 487, 499, 520, 524, 563, 606, 635], "ζ = 1": [38, 60, 60, 121, 121, 125, 167, 197, 197, 200, 207, 246, 247, 247, 275, 278, 278, 300, 300, 307, 333, 365, 380, 380, 390, 480, 480, 482, 537, 537, 587, 597, 638]}, "(ζ, ζ, 0)": {"ζ = 0": [0, 0, 0, 111, 131, 139, 161, 172, 194, 198, 221, 226, 243, 262, 277, 284, 286, 297, 311, 313, 318, 374, 376, 383, 399, 480, 482, 506, 518, 531, 587, 588, 652], "ζ = 1/4*": [75, 87, 115, 137, 144, 150, 158, 175, 177, 197, 198, 226, 242, 243, 259, 261, 279, 301, 310, 326, 327, 346, 387, 393, 422, 477, 483, 510, 512, 535, 570, 587, 633], "ζ = 1/2": [110, 114, 117, 152, 156, 161, 166, 179, 182, 188, 192, 214, 222, 226, 227, 239, 260, 297, 312, 334, 340, 395, 396, 400, 401, 482, 483, 515, 528, 538, 549, 573, 597]}, "(0, 0, ζ)": {"ζ = 0": [0, 0, 0, 111, 139, 161, 161, 194, 194, 197, 221, 226, 226, 262, 277, 284, 284, 297, 311, 311, 318, 374, 374, 383, 399, 480, 480, 482, 531, 531, 584, 588, 636], "ζ = 1/2*": [41, 41, 71, 76, 139, 139, 174, 192, 198, 198, 210, 236, 236, 263, 269, 283, 283, 304, 305, 305, 324, 375, 377, 377, 395, 480, 480, 482, 534, 534, 586, 592, 637], "ζ = 1": [38, 60, 60, 121, 121, 125, 167, 197, 197, 200, 207, 246, 247, 247, 275, 278, 278, 300, 300, 307, 333, 365, 380, 380, 390, 480, 480, 482, 537, 537, 587, 597, 638]}}, "density_of_states": {"bin_width_cm-1": 40, "percent_of_modes": [0, 2, 6, 11, 10, 10, 11, 9, 8, 5, 5, 2, 8, 6, 5, 3, 0]}, "mean_frequency_cm-1": 310, "mean_frequency_by_element_cm-1": {"Mn": 182, "Cr": 335, "F": 320}, "debye_temperature_of_the_mean_frequency_K": 595, "widest_gap_cm-1": 44, "branch_groups": [{"branches": 25, "range_cm-1": [0, 424], "kinetic_energy_percent": {"F": 71, "Cr": 17, "Mn": 12}}, {"branches": 8, "range_cm-1": [468, 652], "kinetic_energy_percent": {"F": 77, "Cr": 23}}], "zero_point_energy_meV_per_atom": 57.7, "vibrational_free_energy_meV_per_atom": {"50 K": 58, "100 K": 56, "200 K": 46, "298 K": 29, "600 K": -64, "1000 K": -243}, "vibrational_entropy_J_per_K_mol_atoms": {"50 K": 1.1, "100 K": 4.8, "200 K": 13.6, "298 K": 21.1, "600 K": 36.6, "1000 K": 48.9}, "isochoric_heat_capacity_J_per_K_mol_atoms": {"50 K": 2.7, "100 K": 8.7, "200 K": 16.7, "298 K": 20.3, "600 K": 23.6, "1000 K": 24.4}, "isochoric_specific_heat_at_298_K_J_per_g_K": 0.718, "mean_on_site_force_constant_N_per_m": {"Mn": 132, "Cr": 426, "F": 141}, "rms_displacement_along_one_axis_at_298_K_Å": {"Mn": 0.089, "Cr": 0.07, "F": 0.101}, "rms_displacement_along_one_axis_at_0_K_Å": {"Mn": 0.046, "Cr": 0.038, "F": 0.061}, "rms_displacement_by_axis_at_298_K_Å": {"Mn": {"c": 0.101, "perpendicular to c": 0.082}, "Cr": {"c": 0.077, "perpendicular to c": 0.066}, "F": {"c": 0.097, "perpendicular to c": 0.103}}}, "structure": {"cell": {"a": 4.639, "c": 11.409}, "sites": [["Mn", "2a", 0, 0, 0], ["Cr", "4e", 0, 0, 0.3147], ["F", "8i", 0.2049, 0.2049, 0.1889], ["F", "8i", 0.2131, 0.2131, 0.4237]], "relaxed_in": "r²SCAN+U (U = 1.7 eV on Mn and 1 eV on Cr)", "starting_structure": "a calculated one from the Open Quantum Materials Database"}, "ground_state": {"method": "r²SCAN+U", "program": "dft", "energy_above_hull_meV_per_atom": 42, "magnetic_order": "ferromagnetic", "kind_of_order_is_decided_in_this_method": false}, "notes_on_the_results": {"notes": ["For the interpolation, each force constant, apart from the dipoles' part, which is summed by Ewald's method, is shared among its pair's periodic images, with weights that fall as the seventh power of their distance, and the shares are then adjusted to meet Born and Huang's conditions of rotational invariance and zero stress. That leaves the modes at the superlattice's own wavevectors as they were calculated.", "The zone's boundary is listed only where a wave doubles the cell. The softest mode there has 100% of its kinetic energy on F, and moves the atoms mostly perpendicular to c. F moves furthest.", "The forces are those of its calculated ferromagnetic order at 0 K.", "The dispersion's lines are in the reciprocal axes of the conventional cell, and run from Γ up to the wave that doubles the primitive cell. A point with * is interpolated, which is least sure for the lowest branches, and can make a real mode imaginary, or an imaginary one real. At ζ = 0 the longitudinal modes have their shift for that direction. On a superlattice under 10 Å across, a low mode with * can be off by half or more, as one was in our test of HfVGe.", "The remaining notes are on the crystal's structure and ground state.", "The magnetic order is undecided, since the lowest states are too close to rank with confidence.", "The gap depends on the order: in r²SCAN+U and on the same k-points, another state, with opposed spins and no net moment, has a gap that is 0.22 eV wider."]}, "run_times": {"this_property": ["r²SCAN+U single point (11 atoms, 128 k-points, spin-polarised): 20 s on 4 vCPUs (AMD EPYC).", "r²SCAN+U single point, 46 runs (spin-polarised): from 12 s (11 atoms, 128 k-points) to 30 s (22 atoms, 64 k-points) on 16 vCPUs (AMD EPYC), summing to 16 min.", "PBEsol+U single point, 2 runs (11 atoms, spin-polarised): 8 s (75 k-points) and 14 s (288 k-points) on 4 vCPUs (AMD EPYC).", "PBEsol+U relaxation (11 atoms, 75 k-points, spin-polarised, 5 steps): 12 s on 4 vCPUs (AMD EPYC).", "PBEsol+U single point with band energies, 3 runs (11 atoms, 288 k-points, spin-polarised): from 19 s (bands at 33 k-points) to 24 s (bands at 29 k-points) on 4 vCPUs (AMD EPYC), summing to 67 s.", "PBEsol+U DFPT permittivity and Born charges with their ground state (11 atoms, 128 k-points, further k-points of its own for the field's response, spin-polarised): 21 s on 16 vCPUs (AMD EPYC).", "phonopy, phonon spectrum and thermal properties from given force constants (11 atoms): 4 s on 4 vCPUs (AMD EPYC).", "phonopy, phonon spectrum and thermal properties from given force constants (11 atoms): 23 s on 1 vCPU (Intel Xeon).", "phonopy, phonon density of states from given force constants (11 atoms): 9 s on 1 vCPU (Intel Xeon).", "phonopy, phonon dispersion from given force constants (11 atoms): 1 s on 1 vCPU (Intel Xeon).", "Together these used 4.4 vCPU-hours."]}}